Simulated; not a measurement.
{"formula": "Y3Ag4SnS8", "space_group": "R-3m", "property": "Mössbauer parameters", "of": {"nucleus": "119Sn"}, "method": {"name": "r²SCAN", "program": "dft", "known_error": "In our tests its isomer shifts missed 27 measured ones by 0.12 mm/s on average, and its splittings were typically a quarter off, and too large for tin(II)."}, "notes": ["The parameters are for atoms at rest. Velocities are for the γ ray of 23.87 keV. The splitting has the sign of eQVzz, for the excited level's tabulated quadrupole moment Q of −132 mb (Stone, IAEA, INDC(NDS)-0833, 2021).", "The isomer shift is against CaSnO₃ or SnO₂, from the density at the nucleus by a straight line that is fitted to the measured shifts of 27 sites. How well it ranks similar crystals hasn't been tested.", "Spin–orbit coupling is left out, which can move the gradients at and beside Sn. In our tests it moved some heavy elements' by next to nothing, and Bi's in Bi₂Se₃ by over half."], "structure": {"cell": {"a": 7.967, "c": 18.53}, "sites": [["Ag", "3a", 0, 0, 0], ["Ag", "9e", 0.5, 0, 0], ["Y", "9d", 0.5, 0, 0.5], ["Sn", "3b", 0, 0, 0.5], ["S", "6c", 0, 0, 0.2466], ["S", "18h", 0.1655, 0.8345, 0.581]], "relaxed_in": "r²SCAN", "starting_structure": "a calculated one from the Alexandria database"}, "values": {"sites": {"Sn": {"isomer_shift_mm_per_s": 2.76, "quadrupole_splitting_mm_per_s": -0.06, "Vzz_1e21_V_per_m2": 0.73, "asymmetry": 0, "Vzz_axis": "along c"}}}, "ground_state": {"method": "r²SCAN", "program": "dft", "energy_above_hull_meV_per_atom": 43, "magnetic_order": "none"}, "notes_on_the_results": {"notes": ["By Löwdin's projections, Sn's valence shell holds 1.59 s and 1.78 p electrons, of which the p orbital along the axis of Vzz holds 0.59 electrons, and the two across it 0.59 each on average. These counts move charge from anions to cations, so they compare only between sites with like neighbours, and to about 0.03 electron. In our tests an imbalance of under 0.2 electron followed the gradient poorly. In a few test crystals an s electron was worth about +3.6 mm/s of shift, and a p electron −0.4.", "The remaining notes are on the crystal's structure and ground state.", "The ground state's Fermi level lies about 0.7 eV below a gap of about 1.0 eV, with 1 hole between them for every 16 atoms."]}, "run_times": {"this_property": ["r²SCAN single point with electric field gradients, 2 runs (16 atoms): 17 s (7×7×7 k-mesh) and 23 s (676 k-points) on 16 vCPUs (Intel Xeon).", "r²SCAN single point (16 atoms, 9×9×9 k-mesh): 11 s on 16 vCPUs (AMD EPYC).", "Together these used 14 vCPU-minutes."]}}